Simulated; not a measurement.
{"formula": "LaNi2Si2", "space_group": "P4/nmm", "property": "electric field gradients and quadrupole couplings", "method": {"name": "r²SCAN", "program": "our DFT code", "known_error": "In our tests on 74 crystals, 83 quadrupole couplings of various elements lay typically 10% from the measured ones, and within 25% four times in five, though small ones can be far off."}, "notes": ["The gradients are for atoms at rest. Vzz is the tensor's principal value of largest size. A coupling is the size of eQVzz/h, for the isotope's tabulated quadrupole moment Q (Stone, IAEA, INDC(NDS)-0833, 2021). A site's number counts its element's sites in the structure's order."], "caution": "Some of these results are doubtful; see the notes after them.", "values": {"sites": {"La": {"Vzz_1e21_V_per_m2": 4.25, "asymmetry": 0.0, "Vzz_axis": "along c", "isotope": "139La", "quadrupole_coupling_size_MHz": 21.1, "highest_NQR_line_MHz": 4.53}, "Ni1": {"Vzz_1e21_V_per_m2": -0.5, "asymmetry": 0.0, "isotope": "61Ni", "quadrupole_coupling_size_MHz": 1.97, "highest_NQR_line_MHz": 0.984}, "Ni2": {"Vzz_1e21_V_per_m2": -0.81, "asymmetry": 0.0, "isotope": "61Ni", "quadrupole_coupling_size_MHz": 3.17, "highest_NQR_line_MHz": 1.58}, "Si1": {"Vzz_1e21_V_per_m2": -4.07, "asymmetry": 0.0}, "Si2": {"Vzz_1e21_V_per_m2": 1.01, "asymmetry": 0.0}}}, "structure": {"origin_choice": 2, "cell": {"a": 4.07, "c": 9.712}, "sites": [["La", "2c", 0.25, 0.25, 0.2521], ["Ni", "2a", 0.75, 0.25, 0], ["Ni", "2c", 0.25, 0.25, 0.6212], ["Si", "2b", 0.75, 0.25, 0.5], ["Si", "2c", 0.25, 0.25, 0.8783]], "relaxed_in": "r²SCAN", "starting_structure": "a calculated one from the Alexandria database"}, "ground_state": {"method": "r²SCAN", "program": "our DFT code", "energy_above_hull_meV_per_atom": 0, "magnetic_order": "none"}, "notes_on_the_results": {"notes": ["The gradient at Ni1 and Ni2 is less sure than the known error says. In our repeats of gradients over 0.3 × 10²¹ V/m² that passed our other checks, our DFT code's and VASP's sizes differed by over a quarter at 17 of 48 sites of Ni and 12 of 44 of Ir, against 4% of all others.", "At Ni1, Ni2, Si1 and Si2, a coarser mesh of k-points may change the gradient by up to a quarter, or by 0.04 × 10²¹ V/m² where it is small."]}, "run_times": {"this_property": ["Our DFT code, r²SCAN single point with electric field gradients (10 atoms, 2,352 k-points): 22 s on 16 vCPUs (Intel Xeon).", "Our DFT code, r²SCAN single point with electric field gradients (10 atoms, 1,152 k-points): 71 s on 4 vCPUs (Intel Xeon).", "Together these used 11 vCPU-minutes."]}}